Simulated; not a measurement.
{"subject": "A step of wet etching: the Sn–O bond of Sn(OH)₃–OIn(OH)₂(H₂O), attacked in water by H₃O⁺ (hydrolysis), with 3 further water molecules", "context": "The cluster is a free molecule that stands for one site of an oxide of In, Ga, Zn or Sn, such as IGZO or ITO, with no lattice to hold it. A metal starts with at most four neighbours here, fewer than it has in many solids, and so may react far more easily than its film. Its levels include its uptake of water, which is taken to be fast, so they aren't like for like with a nonmetal's. It can take up only the case's own few waters, which it shares with any second metal, so it may still have too few. The etchant is met in acid baths. Clusters and etchants are crossed systematically, so this needn't be a workable etch, and one step's rate isn't a film's etch rate.", "cluster_smiles": "[OH][In]([OH])(<-[OH2])[O:2][Sn:1]([OH])([OH])[OH]", "etchant_smiles": "[OH3+:3]", "numbered_atoms": "1 is the centre, 2 leaves it, and 3 or an atom like it attacks. Protons on N, O, S and halogens are free to move, so the names are of the starting forms.", "total_charge": 1, "method": {"search": "A learned potential (OrbMol-v2), with a correction for the solvent that we fitted to DFT, searched at random for the complexes, intermediates and saddles, with protons passing directly or by way of the other molecules. It kept only paths on which the named etchant breaks the named bond, though a water may bind the centre too, and which leave the cluster's other bonds whole. So an attack by another of the molecules, on another bond or on a capping group may be faster. It also left out structures with a further bridge to a metal, which can be much lower. Most of that search ran on a quicker network that we taught to copy the potential, which then refined the lowest. A second search tried more of the waters on each metal, and other ways of sharing them and their protons, at the minima and saddles of the likelier paths, and a third did so again at those that then seemed to decide the barrier. DFT converged those that seemed clearly lower, and ωB97M-V chose among them. B3LYP-D4 binds each of a metal's ligands about 10 kJ/mol more weakly than ωB97M-V. That, and its liking for H₃O⁺, were then allowed for in choosing those forms, the paths and the side wells. All structures are closed shells, so no path by way of radicals, or of the solid's own electrons and holes, was searched.", "structures_and_vibrations": "B3LYP-D4 in PySCF, in a C-PCM continuum of water with SMD's radii (but at least 2 Å for metals), then converged the lowest candidates, followed each saddle downhill to both its ends by relaxations in short steps, and gave the vibrations, by differences of its forces. Its basis is def2-SVP on H to F, and def2-TZVP on heavier atoms without the main groups' f functions, with diffuse functions on N, chalcogens and halogens. Every structure, vibration and energy here is from DFT or beyond. ", "energies": "Final energies are single points by PySCF, in the def2-TZVPD basis with density fitting, in SMD's continuum of water at 25 °C, with SMD18's radii for Br and I and at least 2 Å for each metal. Elements past Kr have def2's scalar-relativistic core potentials, and there is no other relativity, no spin–orbit coupling and no counterpoise correction. The second continuum is C-PCM, with 1.2 times the van der Waals radii (1.32 Å for H, and at least 2.4 Å for metals) and no surface tensions. The values in a vacuum are on the same structures. There most ions with two or more negative charges don't bind their last electrons, which only the basis holds in. CCSD(T) is a composite estimate of its basis limit in a vacuum, with ωB97M-V's solvation energy added: Hartree–Fock in quadruple zeta, MP2's correlation extrapolated from triple and quadruple zeta (both by PySCF), and Psi4's DLPNO-CCSD(T) less its local MP2 in triple zeta, with its normal cut-offs, but for a tight one on pairs and looser ones on triples. The bases are jun-cc-pV(n+d)Z for H, B to F and Al to Cl, cc-pwCVnZ for the d block, and aug-cc-pwCVnZ less its highest diffuse shell for the heavier p block, with core potentials from Cu on. The d block's outer cores and the heavier p block's d shells are correlated, and other cores are frozen. On 14 small reactions of ours, the local approximation was 0.014 eV (0.6% of their mean size) from canonical CCSD(T) on average, and at most 0.04 eV (3%), and bound every complex a little too weakly.", "charges_and_bond_orders": "Charges, Wiberg's bond orders (both in intrinsic atomic orbitals) and frontier levels are ωB97M-V's in SMD. Atoms are numbered by their lines in that point's own structure, and angles are in degrees.", "free_energies": "A free energy adds to each method's energy the zero-point and thermal terms of a rigid rotor and harmonic oscillator, with Grimme's free-rotor entropy for soft modes, at 1 mol/L. Each state is the lowest arrangement that was found for it, with no symmetry number or entropy of conformers, so values are for one bond. Changes of conformer and of hydrogen bonds, the moves of protons away from an intermediate's centre or within the reactants' and products' complexes, and a metal's uptake of water are all taken to be fast.", "barriers_and_rates": "The barrier is the largest rise in free energy along the path, from the separate reactants, their complex, or any intermediate that is reached before that rise's top. B3LYP-D4, with estimated thermal terms, judges which minima off the path are so reached. But where such a minimum seemed deep enough to raise the barrier, and its way in lay within about 30 kJ/mol of that top, ωB97M-V at 25 °C settles it for all methods. Every method's barrier is along the path that is lowest by ωB97M-V, which needn't be its own lowest. Rates are Eyring's, with no tunnelling or recrossing. The continuum is that of pure water at 25 °C at every temperature, which is a rough stand-in for a hot or concentrated bath, and its own entropy is counted in the energy. Bringing molecules together costs a gas's entropy here, so a barrier from the separate reactants probably grows too fast with temperature, by roughly 15 kJ/mol in 100 K, and these rates give no reliable activation energy."}, "known_errors": "These calculations missed their check against measurements, in every method. On 31 measured rates of molecules in water, ωB97M-V's barriers are 13 kJ/mol (17%) off on average, which is over a hundredfold in rate. It orders 49 of 53 clearly different pairs of molecules' rates rightly, but its differences are about as far off as the measured ones are large. Against 19 etch rates of Si, Ge and their compounds, each taken as one site's barrier, it's 27 kJ/mol (30%) off, and orders only 16 of 21 clear pairs rightly, so it doesn't predict selectivities. Its 22 activation energies are 30 kJ/mol (51%) too low on average. No molecule tested an oxidation, fluoride's attack on Si, or any bond of Si or Ge but Si–O, and nothing tested HfO₂, ZrO₂, a low-k film or any III–V compound but AlN. For metals, ωB97M-V's barriers are 15 kJ/mol (29%) too low on average for eight exchanges on dissolved Al and Ga. Against nine etch rates of metals' oxides they are 44 (54%) too low, and order only 8 of 14 clear pairs rightly. Water's own path also runs in such a bath, so a barrier above water's doesn't mean that this etchant slows the step. In our own tests, three new searches in place of the one, with an earlier and less thorough way of following them up, moved 102 barriers by 4 kJ/mol (6%) on average, 13 of them by over 10, and by at most 26. Converging and vibrating the structures again in a triple-zeta basis on every atom moved 21 smaller cases' barriers by 1.2 kJ/mol (1.4%) on average, and by at most 4. The forces leave out the grid's response. Adding it, on a finer grid, moved 34 structures' free energies by 0.3 kJ/mol on average (0.4% of a typical barrier), and by at most 3.", "separate_reactants": {"about": "The zero of every level is the cluster alone at 1 mol/L, and the etchant together with its waters at 1 mol/L, each in the continuum. Its metal has taken up no more water there, so the other levels include any that it then binds.", "cluster": {"centre": "Sn6", "centre's_charge": 2.01, "centre's_neighbours": [{"atoms": "Sn6–O5", "group": "O(In), which leaves", "length_ang": 1.942, "bond_order": 0.81, "charge": -1.06, "hydrogen_bonds_accepted": 0}, {"atoms": "Sn6–O7", "group": "OH", "length_ang": 1.983, "bond_order": 0.7, "charge": -0.92, "hydrogen_bonds_accepted": 0, "angle_from_the_leaving_atom": 117}, {"atoms": "Sn6–O8", "group": "OH", "length_ang": 1.983, "bond_order": 0.7, "charge": -0.92, "hydrogen_bonds_accepted": 0, "angle_from_the_leaving_atom": 115}, {"atoms": "Sn6–O9", "group": "OH", "length_ang": 2.014, "bond_order": 0.6, "charge": -0.88, "hydrogen_bonds_accepted": 1, "angle_from_the_leaving_atom": 105}], "highest_filled_eV": -10.721, "lowest_empty_eV": -0.364}, "etchant_with_its_waters": {"molecules": "H₃O⁺ + 3 H₂O", "highest_filled_eV": -12.24, "imaginary_modes_counted_as_real_per_cm": ["30i"]}}, "mechanism": "hydrolysis, in which the metal's uptake of water isn't counted as a step of its own", "lowest_path_found": [{"point": "the reactants' complex", "molecules": "InSnH₁₆O₁₁⁺", "free_energy_at_25_C_kJ_per_mol": {"ωB97M-V": -128.9, "PBE0-D3(BJ)": -104.2, "r²SCAN-D4": -131.2, "LC-ωPBE-D3(BJ)": -119.3, "ωB97M-V in C-PCM": -143.6}, "energy_without_thermal_terms_by_ωB97M-V_kJ_per_mol": -199.3, "centre": "Sn6", "centre's_charge": 1.96, "centre's_neighbours": [{"atoms": "Sn6–O5", "group": "OH(In), which leaves", "length_ang": 2.118, "bond_order": 0.42, "charge": -0.87, "hydrogen_bonds_accepted": 0}, {"atoms": "Sn6–O3", "group": "OH₂", "length_ang": 2.33, "bond_order": 0.25, "charge": -0.71, "hydrogen_bonds_accepted": 0, "angle_from_the_leaving_atom": 83}, {"atoms": "Sn6–O7", "group": "OH", "length_ang": 2.062, "bond_order": 0.52, "charge": -0.89, "hydrogen_bonds_accepted": 1, "angle_from_the_leaving_atom": 87}, {"atoms": "Sn6–O8", "group": "OH", "length_ang": 2.03, "bond_order": 0.6, "charge": -0.96, "hydrogen_bonds_accepted": 0, "angle_from_the_leaving_atom": 84}, {"atoms": "Sn6–O9", "group": "OH", "length_ang": 2.035, "bond_order": 0.6, "charge": -0.96, "hydrogen_bonds_accepted": 0, "angle_from_the_leaving_atom": 168}, {"atoms": "Sn6–O11", "group": "OH", "length_ang": 2.057, "bond_order": 0.52, "charge": -0.89, "hydrogen_bonds_accepted": 1, "angle_from_the_leaving_atom": 91}], "imaginary_modes_counted_as_real_per_cm": ["32i"]}, {"point": "saddle 1", "what": "Between the two ends of its descents, Sn6–O5 breaks and H21 moves from O10 to O5.", "unstable_mode_per_cm": "85i", "that_mode_mostly_changes": ["O5–Sn6", "O5–H21"], "free_energy_at_25_C_kJ_per_mol": {"ωB97M-V": -72.4, "PBE0-D3(BJ)": -56.1, "r²SCAN-D4": -81.0, "LC-ωPBE-D3(BJ)": -64.7, "ωB97M-V in C-PCM": -90.0}, "energy_without_thermal_terms_by_ωB97M-V_kJ_per_mol": -145.4, "centre": "Sn6", "centre's_charge": 1.99, "centre's_neighbours": [{"atoms": "Sn6–O5", "group": "OH(In), which leaves", "length_ang": 3.083, "bond_order": 0.05, "charge": -0.88, "hydrogen_bonds_accepted": 1}, {"atoms": "Sn6–O7", "group": "OH", "length_ang": 1.999, "bond_order": 0.67, "charge": -0.94, "hydrogen_bonds_accepted": 0, "angle_from_the_leaving_atom": 158}, {"atoms": "Sn6–O8", "group": "OH", "length_ang": 2.031, "bond_order": 0.58, "charge": -0.88, "hydrogen_bonds_accepted": 1, "angle_from_the_leaving_atom": 86}, {"atoms": "Sn6–O9", "group": "OH", "length_ang": 2.043, "bond_order": 0.56, "charge": -0.88, "hydrogen_bonds_accepted": 1, "angle_from_the_leaving_atom": 84}, {"atoms": "Sn6–O10", "group": "OH₂", "length_ang": 2.171, "bond_order": 0.37, "charge": -0.74, "hydrogen_bonds_accepted": 0, "angle_from_the_leaving_atom": 52}, {"atoms": "Sn6–O11", "group": "OH", "length_ang": 2.012, "bond_order": 0.64, "charge": -0.94, "hydrogen_bonds_accepted": 0, "angle_from_the_leaving_atom": 78}], "other_changing_bonds": [{"atoms": "O5–H21", "length_ang": 1.425, "bond_order": 0.24}, {"atoms": "O10–H21", "length_ang": 1.062, "bond_order": 0.59}], "other_imaginary_modes_counted_as_real_per_cm": ["47i"]}, {"point": "the products' complex", "molecules": "InH₁₁O₆²⁺ + SnH₅O₅⁻", "free_energy_at_25_C_kJ_per_mol": {"ωB97M-V": -95.9, "PBE0-D3(BJ)": -80.8, "r²SCAN-D4": -102.2, "LC-ωPBE-D3(BJ)": -90.1, "ωB97M-V in C-PCM": -105.5}, "energy_without_thermal_terms_by_ωB97M-V_kJ_per_mol": -169.6, "centre": "Sn6", "centre's_charge": 1.98, "centre's_neighbours": [{"atoms": "Sn6–O5", "group": "OH₂(In), which leaves", "length_ang": 3.997, "bond_order": 0, "charge": -0.75, "hydrogen_bonds_accepted": 0}, {"atoms": "Sn6–O7", "group": "OH", "length_ang": 2.013, "bond_order": 0.65, "charge": -0.94, "hydrogen_bonds_accepted": 0}, {"atoms": "Sn6–O8", "group": "OH", "length_ang": 2.041, "bond_order": 0.59, "charge": -0.97, "hydrogen_bonds_accepted": 0}, {"atoms": "Sn6–O9", "group": "OH", "length_ang": 2.034, "bond_order": 0.56, "charge": -0.88, "hydrogen_bonds_accepted": 1}, {"atoms": "Sn6–O10", "group": "OH", "length_ang": 2.033, "bond_order": 0.56, "charge": -0.89, "hydrogen_bonds_accepted": 1}, {"atoms": "Sn6–O11", "group": "OH", "length_ang": 2.071, "bond_order": 0.51, "charge": -0.88, "hydrogen_bonds_accepted": 1}], "imaginary_modes_counted_as_real_per_cm": ["73i"]}], "barrier": {"at_25_C_kJ_per_mol": {"ωB97M-V": 56.5, "PBE0-D3(BJ)": 48.1, "r²SCAN-D4": 50.2, "LC-ωPBE-D3(BJ)": 54.6, "ωB97M-V in C-PCM": 53.6}, "range_over_the_methods_kJ_per_mol": 8.4, "that_range_as_percent_of_ωB97M-V's_barrier": 15, "by_ωB97M-V_it_runs": "from the reactants' complex to saddle 1", "its_parts_by_ωB97M-V_kJ_per_mol": {"energy_in_a_vacuum": 24.9, "the_continuum": 29.0, "zero_point_energy": -2.4, "thermal_enthalpy": -3.9, "minus_T_times_entropy": 8.9}, "the_same_rise_by_the_structures'_B3LYP-D4_kJ_per_mol": 51.2}, "rates": [{"celsius": 25, "barrier_by_ωB97M-V_kJ_per_mol": 56.5, "log10_of_the_rate_per_second_with_1_mol_per_L_of_etchant": {"ωB97M-V": 2.9, "PBE0-D3(BJ)": 4.4, "r²SCAN-D4": 4.0, "LC-ωPBE-D3(BJ)": 3.2, "ωB97M-V in C-PCM": 3.4}}, {"celsius": 80, "barrier_by_ωB97M-V_kJ_per_mol": 57.9, "log10_of_the_rate_per_second_with_1_mol_per_L_of_etchant": {"ωB97M-V": 4.3, "PBE0-D3(BJ)": 5.5, "r²SCAN-D4": 5.2, "LC-ωPBE-D3(BJ)": 4.6, "ωB97M-V in C-PCM": 4.7}}, {"celsius": 160, "barrier_by_ωB97M-V_kJ_per_mol": 60.1, "log10_of_the_rate_per_second_with_1_mol_per_L_of_etchant": {"ωB97M-V": 5.7, "PBE0-D3(BJ)": 6.7, "r²SCAN-D4": 6.5, "LC-ωPBE-D3(BJ)": 5.9, "ωB97M-V in C-PCM": 6.1}}], "net_reaction": {"about": "That bond's reaction with the neutral reagent, between separate molecules in the continuum with no explicit water, each at 1 mol/L but for water, which is pure. Against eight measured equilibria, ωB97M-V's net reactions are 28 kJ/mol (109%) too favourable for the four in which HF replaces a borate's OH, and 6 (47%) off on average for the rest.", "smiles": "O + [OH][In]([OH])(<-[OH2])[O][Sn]([OH])([OH])[OH] >> [OH][In]([OH])([OH])<-[OH2] + [OH][Sn]([OH])([OH])[OH]", "free_energy_at_25_C_kJ_per_mol": {"ωB97M-V": -1.9, "PBE0-D3(BJ)": 1.1, "r²SCAN-D4": 1.7, "LC-ωPBE-D3(BJ)": -0.6, "CCSD(T)": 2.1, "ωB97M-V in C-PCM": 3.3}, "energy_without_thermal_terms_by_ωB97M-V_kJ_per_mol": 34.0}, "starts_in_the_search": 34010, "series": ["Sn(OH)₃ bound to a metal through O, in which what changes is the group that leaves", "Sn(OH)₃–OIn(OH)₂(H₂O) with each etchant"], "structures_ang": {"the separate cluster": ["O 2.135 0.627 2.503", "In 0.316 -0.018 1.835", "O -1.032 -0.760 3.182", "O 0.867 -1.789 0.595", "O -0.501 1.229 0.406", "Sn -0.664 0.874 -1.496", "O 0.386 2.025 -2.724", "O -2.467 1.193 -2.258", "O -0.155 -1.062 -1.714", "H 2.230 0.404 3.443", "H -1.922 -0.691 2.802", "H 0.567 -1.637 -0.353", "H 1.827 -1.939 0.563", "H 1.318 2.087 -2.452", "H -3.153 0.721 -1.757", "H 0.247 -1.264 -2.576"], "the reactants' complex": ["O -0.736 -0.040 -3.080", "In -1.227 -0.983 -1.050", "O 2.003 2.483 -0.021", "O -1.262 -2.036 0.912", "O 0.623 -0.076 -0.449", "Sn 1.220 0.799 1.385", "O -0.526 1.893 1.315", "O 2.971 -0.171 1.050", "O 2.023 1.886 2.907", "O -3.004 -1.726 -1.778", "O 0.306 -0.710 2.443", "O 0.012 -2.761 -1.802", "O -2.196 0.879 -0.330", "H -1.522 0.194 -3.602", "H 2.963 2.624 0.047", "H -0.683 -1.530 1.590", "H -2.152 -2.106 1.294", "H -0.354 2.829 1.125", "H 3.636 0.100 1.702", "H 1.368 2.506 3.262", "H -0.208 0.774 -3.017", "H 0.526 -2.567 -2.605", "H 1.832 2.303 -0.961", "H -2.893 -2.660 -2.014", "H -0.125 -0.375 3.246", "H 0.659 -3.088 -1.153", "H 1.377 -0.511 -0.878", "H -3.049 0.729 0.109", "H -1.582 1.341 0.352"], "saddle 1": ["O 1.492 -3.254 -0.873", "In 0.960 -1.509 0.086", "O 0.675 -2.636 2.084", "O -1.235 -1.768 -0.341", "O 0.641 0.254 1.153", "Sn -1.495 2.085 -0.107", "O -2.379 3.778 -0.697", "O -2.659 0.423 -0.202", "O -0.636 1.524 -1.874", "O 0.555 2.583 0.407", "O -1.879 2.259 1.860", "O 3.188 -1.384 0.675", "O 1.332 -0.160 -1.671", "H 0.706 -3.647 -1.281", "H 0.541 -3.591 1.960", "H -1.793 -0.925 -0.303", "H -1.414 -2.178 -1.202", "H -2.259 3.920 -1.650", "H -3.242 0.356 0.572", "H -1.305 1.137 -2.463", "H 0.804 1.618 0.775", "H 3.522 -0.475 0.759", "H -0.085 -2.333 2.609", "H 1.124 2.765 -0.361", "H -1.396 3.006 2.247", "H 3.786 -1.825 0.048", "H 0.455 0.122 2.094", "H 1.426 -0.644 -2.506", "H 0.568 0.496 -1.798"], "the products' complex": ["O -0.627 -3.628 -0.136", "In 0.324 -1.864 0.331", "O 0.547 -2.609 2.479", "O -1.511 -0.788 0.935", "O 1.489 -0.183 1.085", "Sn -0.779 2.625 -0.633", "O -0.208 4.533 -0.926", "O -2.720 3.097 -1.049", "O -0.607 1.296 -2.163", "O -1.386 1.794 1.121", "O 1.115 2.062 -0.011", "O 2.388 -2.744 -0.089", "O 0.448 -1.005 -1.700", "H -0.673 -3.726 -1.099", "H 0.225 -3.519 2.597", "H -1.457 0.225 1.005", "H -2.278 -0.988 0.374", "H 0.740 4.637 -0.745", "H -2.772 3.801 -1.713", "H -1.428 1.236 -2.678", "H 1.320 0.733 0.627", "H 3.096 -2.402 0.484", "H 0.062 -2.076 3.133", "H -2.290 2.078 1.334", "H 1.784 2.205 -0.699", "H 2.423 -3.712 -0.006", "H 1.397 -0.040 2.041", "H 0.019 -0.093 -1.864", "H 1.357 -0.945 -2.036"]}, "run_times": ["search by a learned potential (OrbMol-v2) plus a model of solvation, 3 runs (29 atoms): 642 to 860 s each on 32 vCPUs (AMD EPYC).", "convergence of saddles, with the descents to their ends, by B3LYP-D4 in C-PCM water, in PySCF, 5 runs (29 atoms): 347 to 1,170 s each on 16 vCPUs (AMD EPYC, Intel Xeon).", "relaxation of the lowest candidates by B3LYP-D4 in C-PCM water, in PySCF, 8 runs (29 atoms): 216 to 661 s each on 16 vCPUs (AMD EPYC, Intel Xeon).", "search by a learned potential (OrbMol-v2) plus a model of solvation, 5 runs (13 to 29 atoms): 116 to 1,099 s each on 16 vCPUs (AMD EPYC, Intel Xeon).", "vibrations by B3LYP-D4 in C-PCM water, in PySCF, 3 runs (29 atoms): 839 to 913 s each on 32 vCPUs (AMD EPYC, Intel Xeon).", "def2-TZVPD single points in PySCF, in four functionals in SMD water, and in ωB97M-V also in C-PCM and a vacuum, 7 runs (29 atoms): 914 to 2,316 s each on 8 vCPUs (AMD EPYC, Intel Xeon).", "relaxation of the lowest candidates by B3LYP-D4 in C-PCM water, in PySCF (16 atoms): 409 s on 8 vCPUs (Intel Xeon).", "vibrations by B3LYP-D4 in C-PCM water, in PySCF (16 atoms): 333 s on 16 vCPUs (AMD EPYC).", "relaxation of the lowest candidates by B3LYP-D4 in C-PCM water, in PySCF, 4 runs (3 to 13 atoms): 17 to 154 s each on 4 vCPUs (AMD EPYC, Intel Xeon).", "vibrations by B3LYP-D4 in C-PCM water, in PySCF, 4 runs (3 to 13 atoms): 7 to 196 s each on 4 vCPUs (AMD EPYC, Intel Xeon).", "search by a learned potential (OrbMol-v2) plus a model of solvation, 3 runs (3 to 10 atoms): 10 to 211 s each on 4 vCPUs (AMD EPYC).", "def2-TZVPD single points in PySCF, in four functionals in SMD water, and in ωB97M-V also in C-PCM and a vacuum, 5 runs (3 to 16 atoms): 18 to 436 s each on 4 vCPUs (AMD EPYC, Intel Xeon)."]}